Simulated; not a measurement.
{"formula": "Co", "space_group": "P6_3/mmc", "property": "the elastic constants, and the bulk, shear and Young's moduli", "method": {"name": "small strains, starting from the crystal as relaxed in r²SCAN+D3", "program": "our DFT code", "run_in": "r²SCAN+D3", "as_run": ["Our DFT code strained the relaxed crystal, in r²SCAN+D3."], "in_general": "The cell is strained slightly along each independent direction, its atoms are relaxed, and the elastic constants are read from the stresses, in the ground state's own method and magnetic order. The moduli are Hill's means for a dense polycrystal at 0 K. They say how a perfect crystal gives at first, and nothing of when it yields or breaks. Our DFT code, VASP or ABINIT gives the forces and stresses, and our own scripts fit the constants to them. Outside our DFT code they also relax the atoms, and they correct VASP's stress for its cutoff."}, "notes": ["Our DFT code strained the relaxed crystal, in r²SCAN+D3."], "caution": "Some of these results are doubtful; see the notes after them.", "structure": {"cell": {"a": 2.461, "c": 3.998}, "sites": [["Co", "2c", "1/3", "2/3", 0.25]], "relaxed_in": "r²SCAN+D3", "starting_structure": "a measured one from the Crystallography Open Database"}, "values": {"bulk_modulus_in_GPa": null, "shear_modulus_in_GPa": null, "Young's_modulus_in_GPa": null}, "notes_on_the_results": {"notes": ["Stiffness: no reliable result. A strained cell lies 2.2 meV per atom lower than it would if its stress were linear in the strain, so the stresses give no reliable elastic constants. That can happen where a strain lets an open shell's orbitals or spins settle into another state, or where the crystal is near an instability.", "A linear fit to the stresses all the same gives, in GPa, C₁₁ = 398, C₁₂ = 196, C₁₃ = 130, C₃₃ = 423, C₄₄ = 93.1 (atoms relaxed under strains of about 2%, x along a and y in the plane of a and b). Hill's mean of those gives a bulk modulus of 236 GPa and a shear modulus of 106 GPa. These numbers may be far off, and don't count as results."]}, "run_times": {"this_calculation": ["Our DFT code, r²SCAN+D3 relaxation in a fixed cell for the elastic constants, 5 runs (2 atoms, 22,869 k-points, spin-polarised): from 16 s (1 step) to 9.1 min (9 steps) on 16 vCPUs, summing to 17 min."]}}